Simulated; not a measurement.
{"formula": "NaCuCo2F8", "space_group": "Cmmm", "property": "band gap", "method": {"name": "HSE06, without phonons or spin–orbit coupling", "program": "dft", "known_error": "In our tests on 44 magnetic insulators of 3d metals, HSE06 missed the measured gap, mostly an edge of absorption, by 0.7 eV on average, and was usually too wide."}, "notes": ["HSE06 can hold up moments and open a false gap in a compound that is really a metal, as many with one d electron or a mixed valence are.", "Coordinates of k are in the reciprocal axes of the conventional cell.", "The remaining notes are on the crystal's structure and ground state.", "r²SCAN+U can choose the wrong magnetic order, or give one to a crystal that really has none."], "caution": "Some of these results are doubtful; see the notes after them.", "structure": {"cell": {"a": 6.577, "b": 6.754, "c": 6.312}, "sites": [["Na", "2a", 0, 0, 0], ["Cu", "2d", 0, 0, 0.5], ["Co", "4l", 0, 0.5, 0.2519], ["F", "4i", 0, 0.3205, 0], ["F", "4j", 0, 0.3011, 0.5], ["F", "8o", 0.2008, 0, 0.2819]], "relaxed_in": "r²SCAN+U (U = 2.3 eV on Co)", "starting_structure": "a calculated one from the Alexandria database"}, "values": {"band_gap_eV": 0.52, "gap_type": "direct", "valence_top_at": "zone-boundary point k = (0.5, 0.5, 0.5)", "conduction_bottom_at": "zone-boundary point k = (0.5, 0.5, 0.5)", "least_direct_gap_eV": 0.52, "sizes_of_the_largest_moments_within_atomic_spheres_μB": {"Co": 2.97, "Cu": 0.82, "F": 0.13}}, "ground_state": {"method": "r²SCAN+U", "program": "dft", "energy_above_hull_meV_per_atom": 30, "band_gap_eV": 0.0, "magnetic_order": "ferrimagnetic"}, "notes_on_the_results": {"notes": ["Both edges belong to the minority spin.", "The conduction bands are as low at a point near k = (0.6, 0.1, 0.5), to within 0.01 eV.", "HSE06's run for the gap ends with other moments than the ground state's: the net moment per formula unit goes from 4.65 to 6.00 μB.", "The structure was relaxed as a metal's, since r²SCAN+U leaves it no gap.", "The remaining notes are on the crystal's structure and ground state.", "The ground state's Fermi level lies about 0.3 eV below a gap of about 0.4 eV, with 1 hole between them for every 12 atoms.", "The crystal comes out as a metal with its U, which suits insulators: a U favours moments, and an order of charges or orbitals that would open a gap can be missed."]}, "run_times": {"this_property": ["HSE06 single point with band energies, 3 runs (12 atoms, 108 k-points, spin-polarised): from 42 s to 75 s (both of those: bands at 7 k-points) on 16 vCPUs, summing to 2.7 min.", "PBEsol+U single point, 2 runs (12 atoms, 3×3×3 k-mesh, spin-polarised): 9 to 11 s each on 4 vCPUs (Intel Xeon).", "PBEsol+U search for the lowest filling of the orbitals (12 atoms, 3×3×3 k-mesh, spin-polarised, light settings): 4.2 min on 4 vCPUs (Intel Xeon).", "Together these used 61 vCPU-minutes."]}}